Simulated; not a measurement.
{"step": "cyclo[C(CHC)CHCHCHCHCH]* → cyclo[C(CC)CHCHCHCHCH]* + H*", "face": "Ru(10-15)", "about": "Part of a network of reactions for the thermal atomic layer deposition of Ru on itself. The slab was cut from the crystal at rev-vdW-DF2's lattice (a = 2.711, c = 4.276 Å), and is 7.2 Å thick, with its lowest 50% of atoms held. It has narrow (0001) terraces, between steps of both close-packed sorts. In rev-vdW-DF2's tests of this slab with Cl, CO and an adatom, a finer k-mesh than the energies' moved an energy of adsorption by up to 0.01 eV (0.6%), a wider cell (where the site was the same) by 0.01 eV (0.6%), and more held layers by 0.13 eV (7.0%), where the percentages are of those energies' mean size.", "method": "Plane-wave PAW DFT in our DFT code. rev-vdW-DF2 made the structures and vibrations, from starts that learned potentials proposed, and r²SCAN+rVV10, optB88-vdW and RPBE are single points on those structures. optB88-vdW is close kin to rev-vdW-DF2, so their agreement shows little, and RPBE has no dispersion, so it binds large fragments too weakly. A star marks what is adsorbed. Each fragment is alone in its cell on a clean face, where a film that grows is crowded and rough. Energies are electronic, with no zero-point energy unless they say so. The slab is Ru80, with its lowest 40 atoms held, in a cell of 1.35 nm² by 22.5 Å, with a dipole correction. Its k-mesh is 2×2 shifted for structures and 3×3 for energies, which are extrapolated from a Gaussian smearing of 0.2 eV. Each energy had a search for lower electronic states. rev-vdW-DF2's also tested for a magnet, and the other methods have spin only where it found one. Wavenumbers are with the slab held still, so by the reduced mass the stretch of a bond to one of its atoms is too low, by up to about half where that atom is much the lighter. Reactants and products are each at their lowest found, and apart, from runs that aren't among those timed here. Atoms count as bonded within 1.22 times the sum of their covalent radii plus 0.1 Å, and hollows of different stacking aren't told apart.", "search": "The learned potential PET-MAD began 18 scans and 40 guesses with the bonds half made, and refined the lowest, which it also tried at 24 other places. Another learned potential climbed from 32 copies of the lowest tops. DFT tried 4 of the lowest paths, and a lower one may exist. Moves between sites and conformers are taken to be faster than the step. One calculator jumped between all these structures, which is the likely cause of any warning on its trajectory's energy.", "known_errors": ["Against 15 barriers of small molecules on Ru, Rh, Ir and NiAl, derived from measurements (three are those of functionals that match molecular beams, one of them RPBE), the mean absolute error was 0.41 eV (46% of the mean size) in rev-vdW-DF2, 0.50 (55%) in r²SCAN+rVV10, 0.35 (39%) in optB88-vdW and 0.16 (18%) in RPBE. On average rev-vdW-DF2 put the 7 from the gas 0.56 eV (77%) too low, the 5 splittings on the surface 0.29 eV (31%) too low and the 3 recombinations 0.28 eV (22%) too high. In rev-vdW-DF2, 29 differences between them of over 0.2 eV (0.87 on average) were 58% off, and 86% had the right sign. So rev-vdW-DF2 missed our pass mark (0.2 eV and 25%, with differences under 50% off and 85% right in sign). RPBE met it. Trends between faces are barely tested. No measured case had a halogen, a precursor or a large ligand, or was on Mo or a silicide.", "A random 162 steps were searched again on PET-MAD alone, about three times as hard and from another seed. In rev-vdW-DF2 its top was over 0.1 eV lower (about 14% of a typical barrier) in 24, and that much higher in 11. Only 10 of the lower ones were converged saddles that lead to the products, and those were at most 0.5 eV lower.", "As a test of the program alone, VASP made r²SCAN+rVV10 single points on the same structures for 1099 steps of smaller fragments without spin. Its barriers differed from our DFT code's by a mean 0.004 eV (0.6% of their mean size), and by at most 0.03."], "outcome": "The top is a saddle that was converged on DFT's forces, with a negative curvature along its mode. DFT relaxations from its two sides gave the structures before and after it. Those could stop at 0.05 eV/Å, so either may be a shelf and no true minimum.", "top_above_the_reactants_eV": {"rev-vdW-DF2": 0.81, "r²SCAN+rVV10": 0.74, "optB88-vdW": 0.92, "RPBE": 0.95, "range": "0.21 eV, 25% of their mean size (0.18 eV without RPBE)"}, "reaction_energy_eV": {"rev-vdW-DF2": 0.07, "r²SCAN+rVV10": -0.08, "optB88-vdW": 0.13, "RPBE": 0.17, "range": "0.25 eV, 222% of their mean size (0.21 eV without RPBE)", "signs": "differ"}, "rates": {"about": "By transition-state theory, at kT/h over the highest in free energy of the top and the two sides, with no tunnelling, diffusion or count of equivalent paths. Where two fragments meet, a constant is per site, and is to be multiplied by both coverages. The adsorbate's atoms vibrate harmonically on a rigid slab, with imaginary modes and those under 50 cm⁻¹ raised to that, which understates the entropy of what is loosely bound.", "°C": [200, 300, 400], "forward": {"rev-vdW-DF2_zero_point_change_to_the_top_eV": -0.18, "rev-vdW-DF2_prefactor_over_the_top_at_300_°C_per_s": "1.3e+13", "log10_rate_constant_per_s": {"rev-vdW-DF2": [6.2, 7.5, 8.4], "r²SCAN+rVV10": [7.0, 8.1, 8.9], "optB88-vdW": [5.1, 6.6, 7.6], "RPBE": [4.8, 6.3, 7.4], "range": [2.2, 1.8, 1.5], "range_without_RPBE": [1.9, 1.5, 1.3]}}, "backward": {"rev-vdW-DF2_zero_point_change_to_the_top_eV": -0.04, "rev-vdW-DF2_prefactor_over_the_top_at_300_°C_per_s": "9.4e+12", "log10_rate_constant_per_s": {"rev-vdW-DF2": [5.3, 6.7, 7.7], "r²SCAN+rVV10": [4.6, 6.1, 7.1], "optB88-vdW": [4.9, 6.4, 7.4], "RPBE": [5.0, 6.5, 7.5], "range": [0.7, 0.6, 0.6], "range_without_RPBE": [0.7, 0.6, 0.6]}}}, "in_rev-vdW-DF2": {"apart": {"cyclo[C(CHC)CHCHCHCHCH]*": "C to 4 Ru; C to 1 Ru (×7)", "cyclo[C(CC)CHCHCHCHCH]*": "C to 4 Ru; C to 2 Ru; C to 1 Ru (×4)", "H*": "H to 2 Ru"}, "along_the_path": {"before": {"eV_against_the_top_on_the_structures_mesh": -0.41, "parting_C2–H3_Å": 1.13, "bonded": "C to 4 Ru; C to 2 Ru; C to 1 Ru (×5)"}, "top": {"eV_against_the_top_on_the_structures_mesh": 0.0, "parting_C2–H3_Å": 1.56, "bonded": "C to 4 Ru; C to 2 Ru; H to 1 Ru; C to 1 Ru (×4)"}, "after": {"eV_against_the_top_on_the_structures_mesh": -0.7, "parting_C2–H3_Å": 2.79, "bonded": "C to 4 Ru; C to 2 Ru; H to 2 Ru; C to 1 Ru (×4)"}}, "at_the_top": {"bonds_to_the_slab_Å": {"C1–Ru(s)": [1.99, 2.1, 2.24, 2.42], "C2–Ru(s)": [2.14, 2.19], "H3–Ru(s)": [1.73], "C5–Ru(s)": [2.19], "C7–Ru(s)": [2.38], "C9–Ru(s)": [2.17], "C13–Ru(s)": [2.18]}, "own_bonds_Å": {"C1–C2": 1.39, "C2–C4": 1.45, "C4–C5": 1.45, "C5–C7": 1.46, "C7–C9": 1.43, "C9–C11": 1.44, "C4–C13": 1.45, "C11–C13": 1.45}, "bader_charge_e": -1.12, "bader_charges_e": {"C1": -0.47, "C2": -0.26, "C4": -0.02, "C5": -0.11, "C7": -0.12, "C9": -0.11, "C11": -0.12, "C13": -0.11}, "work_function_eV": {"clean": 4.87, "with_it": 4.36}, "d_band_centre_of_the_bonded_atoms_when_clean_eV": -1.45, "largest_move_of_a_slab_atom_Å": 0.12, "wavenumbers_cm-1": "997i 78 166 185 242 282 312 318 361 414 460 475 497 543 544 613 622 720 746 756 790 795 840 909 952 969 1080 1096 1114 1227 1314 1319 1340 1377 1393 1407 1634 2961 2997 3051 3059 3066", "structure_Å": "C1 0.00 0.00 0.17; C2 -0.59 1.17 0.66; H3 0.21 2.45 1.06; C4 -1.95 1.31 1.14; C5 -2.67 0.08 1.40; H6 -2.07 -0.79 1.69; C7 -4.06 0.14 1.86; H8 -4.46 -0.74 2.37; C9 -4.69 1.41 2.08; H10 -5.59 1.47 2.70; C11 -3.98 2.62 1.75; H12 -4.37 3.57 2.17; C13 -2.60 2.59 1.35; H14 -1.97 3.47 1.51; Ru(s) -0.94 1.49 -1.49; Ru(s) -0.61 -1.21 -1.44; Ru(s) 1.33 1.79 -0.08; Ru(s) 1.69 -1.00 -0.12; Ru(s) -3.04 -0.12 -0.74; Ru(s) -5.33 0.99 0.04; Ru(s) -3.27 2.64 -0.73"}}, "run_times": ["a search for a fragment's poses with the learned potential PET-MAD (94 atoms): 1,500 s on 16 vCPUs (Intel Xeon).", "a search for a step's saddles with the learned potential PET-MAD (94 atoms): 973 s on 16 vCPUs (Intel Xeon).", "rev-vdW-DF2 search for a saddle and its ends in our DFT code, with the learned potential PET-MAD choosing the steps, 2 runs (94 atoms): 611 to 944 s each on 16 vCPUs (AMD EPYC).", "rev-vdW-DF2 relaxation of a slab in our DFT code (80 atoms): 45 s on 16 vCPUs (AMD EPYC).", "rev-vdW-DF2 single point on a slab in our DFT code, with a search for lower electronic states, 3 runs (80 to 94 atoms): 29 to 1,383 s each on 16 vCPUs (AMD EPYC, Intel Xeon).", "r²SCAN+rVV10 single point on a slab in our DFT code, with a search for lower electronic states, 2 runs (80 to 94 atoms): 156 to 668 s each on 16 vCPUs (AMD EPYC, Intel Xeon).", "optB88-vdW single point on a slab in our DFT code, with a search for lower electronic states, 2 runs (80 to 94 atoms): 54 to 206 s each on 16 vCPUs (AMD EPYC, Intel Xeon).", "RPBE single point on a slab in our DFT code, with a search for lower electronic states, 2 runs (80 to 94 atoms): 37 to 47 s each on 16 vCPUs (AMD EPYC).", "searches for saddles and their ends with a learned potential, and not DFT (94 atoms): 28 s on one shared H100.", "rev-vdW-DF2 force constants of an adsorbate by finite differences in our DFT code, 3 runs (94 atoms): 558 to 1,434 s each on 16 vCPUs (AMD EPYC, Intel Xeon)."]}